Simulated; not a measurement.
{"material": "amorphous LaNbO₄ on GaN", "family": "amorphous insulators on GaN and silicon carbide", "design": {"channel": "GaN", "host": "Nb", "guest": "La", "share": 0.5, "nitrogen": 0}, "what": "one cell of amorphous LaNbO₄", "formula": "La16Nb16O64", "method": "Quenched from the melt with the learned potential PET-MAD, which also gave the vibrations, and relaxed with its cell in r²SCAN (our DFT code). The gap with vibrations is from one snapshot, so its difference from the gap at rest is noisy. A gap is at Γ. It passes over one filled level for every 20 anions, and up to as many empty ones that are spread over fewer than ten atoms. The number of empty levels that are passed over is 3 in r²SCAN, 3 in HSE06, and in dielectric-dependent PBE0 3 at rest and 1 in the snapshot. So those four gaps may not all end on the same level. With 1 empty level passed over in each, and the same filled ones, the gaps would be 3.84, 4.89, 5.63 and 5.40 eV. Our DFT code is version 0.2.0, and VASP is version 6.6.1, in our patched build r10. PET-MAD gives forces in two ways, as the gradient of its energy and by a quicker direct prediction, which needn't agree with it. This cell was quenched with the gradient, and the glasses in the method's own check against measurements with the direct forces. The optical permittivity is from r²SCAN in VASP.", "check_against_measurements": {"summary": "Barriers for holes were compared with 18 photoemission values from three groups, mostly of simple oxides on GaN. A change of insulator within one group's values was 0.63 eV off, against 1.03 eV for predicting no change, but among the metal oxides alone it was hardly better than predicting no change. Barriers for electrons failed the same check (1.6 eV off, no better than no change), and oxynitrides, the interface's own dipole and the other properties are unchecked.", "properties": {"barrier for holes": {"bar": "missed, with an error in a change of 0.63 eV, where 0.5 was allowed and predicting no change gives 1.03", "least_change_taken_as_resolved": "0.65 eV"}}, "failed": {"barrier for electrons": "an error in a change of 1.63 eV, against a bar of 0.50 and 1.60 for predicting no change"}}, "known_limit": "Against 12 measured cases on GaN and SiC, ten of this method's conduction edges were within about 0.8 eV, as often high as low. MgO's was about 3 eV too low, and that of an oxide of Al and Ti 1.5 eV too high. So a change in the barrier for electrons between insulators was no better than predicting none.", "caveats": ["By our own rule, a cell is partly crystallised if its cations' strongest Bragg peak is over half a perfect crystal's. Glassy ones have 0.15 to 0.4 of it, and some lie between.", "The hybrid's gaps of these glasses can miss those of real films by about 2 eV either way. Silica's is 9.9 eV against a measured 8.9 (Afanas'ev and Stesmans, 2000), and MgO's barriers on GaN are 2.3 eV for holes and 0.1 for electrons, against a measured 1.2 and 2.8 (Supardan and colleagues, 2019)."], "quench_ps": 13.8, "partly_crystallised": false, "density_g_cm3": 5.185, "optical_permittivity_zz": 4.06, "gap_ev": {"r2scan": 4.058, "hse06": 5.12, "dielectric_dependent_pbe0": 5.853, "dielectric_dependent_pbe0_with_vibrations": 5.403}, "cations": {"La": {"anions_around": 7.438, "median_bond_angstrom": 2.504}, "Nb": {"anions_around": 5.312, "median_bond_angstrom": 1.935}}, "largest_force_left_ev_angstrom": 0.043, "structure_from_learned_potential": {"lattice_angstrom": [[11.634, 0.0, 0.0], [0.0, 11.634, 0.0], [0.0, 0.0, 11.634]], "sites_fractional": [["La", 0.6341, 0.9711, 0.2875], ["O", 0.2196, 0.0222, 0.8841], ["O", 0.7671, 0.6749, 0.1878], ["O", 0.5221, 0.6608, 0.2381], ["La", 0.3152, 0.9895, 0.0637], ["Nb", 0.9015, 0.8301, 0.2007], ["Nb", 0.4125, 0.7785, 0.2413], ["Nb", 0.326, 0.99, 0.4128], ["O", 0.4696, 0.0746, 0.9589], ["O", 0.003, 0.9421, 0.1495], ["O", 0.0861, 0.4851, 0.062], ["Nb", 0.1244, 0.1548, 0.8842], ["O", 0.3709, 0.5419, 0.5508], ["O", 0.4422, 0.8682, 0.3792], ["O", 0.7552, 0.2232, 0.5989], ["Nb", 0.5211, 0.4527, 0.0599], ["Nb", 0.4281, 0.4596, 0.6746], ["O", 0.3042, 0.682, 0.3369], ["La", 0.4171, 0.5039, 0.3581], ["O", 0.2505, 0.9683, 0.2726], ["O", 0.9844, 0.6945, 0.1557], ["O", 0.6788, 0.0222, 0.9341], ["O", 0.2157, 0.1268, 0.4293], ["O", 0.6496, 0.526, 0.0032], ["O", 0.1673, 0.1535, 0.693], ["La", 0.2096, 0.3295, 0.1011], ["O", 0.5927, 0.1532, 0.162], ["O", 0.3691, 0.0823, 0.5718], ["Nb", 0.8424, 0.0991, 0.5453], ["La", 0.3908, 0.668, 0.8706], ["La", 0.8694, 0.0462, 0.0084], ["O", 0.8226, 0.6113, 0.4152], ["O", 0.2322, 0.4454, 0.2725], ["O", 0.0824, 0.5602, 0.3874], ["La", 0.2152, 0.6933, 0.5511], ["La", 0.5505, 0.1801, 0.6208], ["O", 0.1866, 0.3444, 0.5046], ["La", 0.8769, 0.527, 0.0877], ["O", 0.6087, 0.2144, 0.8082], ["O", 0.8864, 0.9846, 0.6426], ["La", 0.2967, 0.9393, 0.7191], ["O", 0.9992, 0.7166, 0.5288], ["O", 0.3086, 0.4964, 0.7815], ["O", 0.952, 0.4036, 0.4548], ["O", 0.4848, 0.9037, 0.16], ["Nb", 0.5549, 0.9238, 0.8726], ["Nb", 0.2544, 0.2077, 0.5754], ["O", 0.8293, 0.528, 0.6237], ["O", 0.8542, 0.1361, 0.2137], ["O", 0.0724, 0.2879, 0.2613], ["O", 0.9087, 0.87, 0.3524], ["O", 0.3828, 0.5292, 0.0491], ["Nb", 0.0054, 0.7956, 0.809], ["O", 0.4728, 0.0824, 0.3647], ["Nb", 0.5948, 0.1787, 0.9572], ["La", 0.1666, 0.6319, 0.1863], ["O", 0.5268, 0.3861, 0.2075], ["O", 0.7397, 0.2377, 0.0295], ["O", 0.9712, 0.1469, 0.8635], ["O", 0.105, 0.8607, 0.7068], ["O", 0.608, 0.7742, 0.8602], ["O", 0.8883, 0.5232, 0.8943], ["O", 0.3013, 0.7721, 0.1199], ["O", 0.3696, 0.2923, 0.6585], ["O", 0.7321, 0.0118, 0.4697], ["Nb", 0.6936, 0.6505, 0.3271], ["O", 0.6607, 0.2394, 0.3484], ["La", 0.7356, 0.3956, 0.4822], ["La", 0.0868, 0.4887, 0.841], ["La", 0.8292, 0.8191, 0.5396], ["O", 0.3252, 0.745, 0.7052], ["La", 0.732, 0.5975, 0.8039], ["O", 0.0823, 0.5342, 0.6371], ["O", 0.1749, 0.3077, 0.8947], ["O", 0.4006, 0.8717, 0.9043], ["Nb", 0.1033, 0.3952, 0.3775], ["O", 0.9605, 0.1411, 0.4508], ["O", 0.4957, 0.3179, 0.9806], ["Nb", 0.9627, 0.5592, 0.5341], ["O", 0.7995, 0.3925, 0.2221], ["O", 0.7721, 0.907, 0.143], ["O", 0.5288, 0.9791, 0.7286], ["O", 0.1304, 0.1443, 0.0511], ["O", 0.9569, 0.8916, 0.9221], ["O", 0.3529, 0.1968, 0.1813], ["La", 0.0579, 0.0837, 0.2896], ["O", 0.6712, 0.7912, 0.3955], ["O", 0.4216, 0.3048, 0.4037], ["Nb", 0.4755, 0.2223, 0.2792], ["O", 0.1021, 0.6831, 0.8738], ["O", 0.5272, 0.5551, 0.7625], ["O", 0.8667, 0.742, 0.7392], ["O", 0.2525, 0.8915, 0.5128], ["O", 0.5666, 0.383, 0.6058], ["Nb", 0.7418, 0.2458, 0.2026], ["O", 0.6139, 0.5224, 0.3913]]}, "structure_after_r2scan": {"lattice_angstrom": [[11.487, -0.084, 0.31], [-0.084, 12.344, -0.113], [0.31, -0.113, 10.7]], "sites_fractional": [["La", 0.6495, 0.9789, 0.2612], ["O", 0.1887, 0.022, 0.8794], ["O", 0.7593, 0.6797, 0.1544], ["O", 0.5373, 0.6752, 0.2342], ["La", 0.286, 0.0003, 0.0677], ["Nb", 0.9474, 0.8524, 0.1775], ["Nb", 0.4256, 0.7806, 0.2344], ["Nb", 0.3344, 0.9998, 0.4179], ["O", 0.4531, 0.0703, 0.9516], ["O", 0.0647, 0.948, 0.1314], ["O", 0.084, 0.48, 0.0701], ["Nb", 0.1012, 0.1499, 0.8975], ["O", 0.374, 0.527, 0.5571], ["O", 0.4519, 0.8846, 0.3678], ["O", 0.7576, 0.2571, 0.5907], ["Nb", 0.5262, 0.4403, 1.0], ["Nb", 0.4225, 0.4428, 0.6832], ["O", 0.3203, 0.6818, 0.3437], ["La", 0.4316, 0.5043, 0.3364], ["O", 0.2486, 0.975, 0.2799], ["O", 0.999, 0.7067, 0.1863], ["O", 0.6627, 0.0067, 0.9457], ["O", 0.2163, 0.133, 0.4313], ["O", 0.6748, 0.5009, 0.0027], ["O", 0.1387, 0.1581, 0.7004], ["La", 0.2161, 0.331, 0.1016], ["O", 0.5939, 0.1437, 0.153], ["O", 0.362, 0.0874, 0.5874], ["Nb", 0.8273, 0.124, 0.5695], ["La", 0.3626, 0.6673, 0.891], ["La", 0.8523, 0.955, 0.8986], ["O", 0.8397, 0.5891, 0.3597], ["O", 0.239, 0.4449, 0.2835], ["O", 0.0942, 0.5636, 0.4007], ["La", 0.2195, 0.6987, 0.5515], ["La", 0.5467, 0.2007, 0.5646], ["O", 0.1759, 0.3457, 0.5373], ["La", 0.883, 0.5353, 0.1096], ["O", 0.6181, 0.1568, 0.7655], ["O", 0.8554, 0.0111, 0.6824], ["La", 0.3088, 0.9283, 0.7276], ["O", 0.9834, 0.7349, 0.498], ["O", 0.294, 0.4895, 0.8001], ["O", 0.953, 0.4251, 0.481], ["O", 0.5052, 0.8899, 0.1255], ["Nb", 0.5342, 0.9034, 0.9073], ["Nb", 0.2437, 0.2072, 0.5834], ["O", 0.8018, 0.5733, 0.6108], ["O", 0.8421, 0.1361, 0.2132], ["O", 0.0732, 0.2966, 0.2802], ["O", 0.9318, 0.9151, 0.3404], ["O", 0.3944, 0.5173, 0.062], ["Nb", 0.0132, 0.7293, 0.8323], ["O", 0.4785, 0.0919, 0.3661], ["Nb", 0.5887, 0.1609, 0.9315], ["La", 0.1757, 0.6244, 0.1886], ["O", 0.5185, 0.368, 0.1739], ["O", 0.7228, 0.2433, 0.0019], ["O", 0.9471, 0.1235, 0.9008], ["O", 0.1019, 0.813, 0.7226], ["O", 0.5849, 0.7585, 0.8938], ["O", 0.9124, 0.5876, 0.8904], ["O", 0.3125, 0.755, 0.1149], ["O", 0.3652, 0.2934, 0.6684], ["O", 0.7239, 0.0448, 0.475], ["Nb", 0.702, 0.665, 0.3155], ["O", 0.6491, 0.2566, 0.3435], ["La", 0.7441, 0.4113, 0.4541], ["La", 0.0963, 0.4751, 0.8375], ["La", 0.8414, 0.8572, 0.5454], ["O", 0.3375, 0.7398, 0.703], ["La", 0.7224, 0.6218, 0.8213], ["O", 0.0486, 0.5909, 0.6633], ["O", 0.145, 0.2995, 0.8967], ["O", 0.3689, 0.8679, 0.9213], ["Nb", 0.1064, 0.4011, 0.3987], ["O", 0.962, 0.1456, 0.4791], ["O", 0.4965, 0.3004, 0.9342], ["Nb", 0.9492, 0.5901, 0.5248], ["O", 0.8118, 0.3781, 0.2168], ["O", 0.806, 0.9071, 0.1229], ["O", 0.5235, 0.9327, 0.7443], ["O", 0.136, 0.1534, 0.0722], ["O", 0.9747, 0.8177, 0.9685], ["O", 0.3461, 0.1918, 0.1741], ["La", 0.0465, 0.094, 0.2861], ["O", 0.7025, 0.8, 0.3956], ["O", 0.4186, 0.3029, 0.4065], ["Nb", 0.4739, 0.2289, 0.2617], ["O", 0.1443, 0.6565, 0.9018], ["O", 0.517, 0.5136, 0.8246], ["O", 0.8536, 0.7763, 0.7621], ["O", 0.2602, 0.8948, 0.5176], ["O", 0.566, 0.394, 0.6038], ["Nb", 0.7431, 0.243, 0.1802], ["O", 0.6177, 0.5441, 0.3911]]}, "run_times": ["r²SCAN and HSE06 on the channel's crystal in our DFT code (4 atoms): 11 s on 16 vCPUs (Intel Xeon).", "melt and quench of the insulator on the channel with PET-MAD, 10 runs (279 atoms): 1,415 to 2,935 s each on 16 vCPUs (AMD EPYC).", "r²SCAN relaxation of the stack in our DFT code, 10 runs (369 atoms): 418 to 813 s each on 16 vCPUs (AMD EPYC).", "melt, quench and vibrations of the glass with PET-MAD, on its energy's gradient, 6 runs (96 atoms): 1,839 to 2,223 s each on 4 vCPUs (Intel Xeon).", "r²SCAN relaxation of the glass in our DFT code, 6 runs (96 atoms): 202 to 1,079 s each on 16 vCPUs (AMD EPYC, Intel Xeon).", "levels of the glass in our DFT code, once with HSE06 and twice with dielectric-dependent PBE0, 6 runs (96 atoms): 278 to 300 s each on 16 vCPUs (AMD EPYC)."]}